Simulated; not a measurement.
{"formula": "Pb3ZrTi2O9", "space_group": "Cm", "property": "electronic permittivity and Born charges", "method": {"name": "HSE06 perturbation theory, with the ions held, on the structure from r²SCAN", "program": "dft", "known_error": "In our tests of HSE06 on 19 crystals without moments, the electronic permittivity was typically 2% from the measured one, and at worst 35% too low."}, "notes": ["Those differ slightly, which adds to the error of any difference between the runs, and can by itself fail a check.", "The indices and the reflectance, at normal incidence, hold well below the gap and above the vibrations, and the polarisability is by Clausius and Mossotti's relation. A single permittivity is a mean over directions, and the single index and the reflectance follow from the mean electronic permittivity. The principal indices are listed lowest first, and the birefringence is their spread.", "Tensors have x along a and y in the plane of a and b, and a Born tensor is that of the atom at its site's listed position, with a row for each direction of the field. An element's sites are numbered in the structure's order.", "The structure's stability wasn't tested in HSE06.", "The values leave out spin–orbit coupling.", "The remaining notes are on the crystal's structure and ground state.", "The gap in r²SCAN is typically 20 to 30% too narrow, by our tests."], "caution": "Some of these results are doubtful; see the notes after them.", "values": {"electronic_permittivity": 5.55, "refractive_index": 2.36, "principal_refractive_indices": [2.321, 2.373, 2.373], "birefringence": 0.053, "reflectance_below_the_gap": 0.163, "electronic_polarisability_Å3_per_formula_unit": 29.1, "electronic_permittivity_tensor": [[5.39, 0, 0.04], [0, 5.63, 0], [0.04, 0, 5.63]], "born_charges_e": [{"site": "Pb1", "mean": 3.49, "tensor": [[3.27, 0, 0.26], [0, 3.84, 0], [0.2, 0, 3.34]]}, {"site": "Pb2", "mean": 3.57, "tensor": [[3.31, 0, 0.11], [0, 3.53, 0], [0.23, 0, 3.88]]}, {"site": "Pb3", "mean": 3.5, "tensor": [[3.33, 0, 0.3], [0, 3.7, 0], [0.21, 0, 3.47]]}, {"site": "Zr", "mean": 5.84, "tensor": [[5.52, 0, -0.04], [0, 5.79, 0], [-0.09, 0, 6.21]]}, {"site": "Ti1", "mean": 5.33, "tensor": [[5.19, 0, 0.19], [0, 5.41, 0], [0.21, 0, 5.39]]}, {"site": "Ti2", "mean": 5.47, "tensor": [[5.14, 0, -0.17], [0, 5.7, 0], [-0.13, 0, 5.57]]}, {"site": "O1", "mean": -2.81, "tensor": [[-3.48, 0, 0.97], [0, -1.97, 0], [1.04, 0, -2.98]]}, {"site": "O2", "mean": -2.97, "tensor": [[-3.36, 0, 0.96], [0, -2.35, 0], [0.98, 0, -3.22]]}, {"site": "O3", "mean": -2.82, "tensor": [[-3.69, 0, 1.19], [0, -2.04, 0], [1.26, 0, -2.72]]}, {"site": "O4", "mean": -3.11, "tensor": [[-2.74, -0.48, -0.72], [-0.46, -3.49, -0.8], [-0.69, -0.85, -3.11]]}, {"site": "O5", "mean": -3.11, "tensor": [[-2.49, 0.39, -0.64], [0.49, -3.64, 1.0], [-0.76, 0.96, -3.2]]}, {"site": "O6", "mean": -3.07, "tensor": [[-2.38, -0.36, -0.53], [-0.35, -3.67, -0.89], [-0.51, -0.91, -3.16]]}]}, "structure": {"cell": {"a": 10.276, "b": 5.604, "c": 7.035, "beta": 94.12}, "sites": [["Pb", "2a", 0, 0, 0], ["Pb", "2a", 0.3231, 0, 0.6337], ["Pb", "2a", 0.6577, 0, 0.3081], ["Zr", "2a", 0.6818, 0, 0.8039], ["Ti", "2a", 0.0066, 0, 0.4733], ["Ti", "2a", 0.3522, 0, 0.1323], ["O", "2a", 0.2168, 0, 0.275], ["O", "2a", 0.5385, 0, 0.9697], ["O", "2a", 0.8699, 0, 0.6121], ["O", "4b", 0.1232, 0.2377, 0.6052], ["O", "4b", 0.2997, 0.2449, 0.9496], ["O", "4b", 0.4615, 0.2527, 0.2828]], "relaxed_in": "r²SCAN", "starting_structure": "a calculated one from the Alexandria database"}, "ground_state": {"method": "r²SCAN", "program": "dft", "energy_above_hull_meV_per_atom": 20, "magnetic_order": "none"}, "notes_on_the_results": {"notes": ["The field's k-mesh was a little too coarse. So HSE06's response is corrected by two thirds of the change that r²SCAN shows from that mesh to a converged one, since HSE06's electronic permittivity changed by about that share in our tests. Uncorrected, the mean electronic permittivity is 5.48."]}, "run_times": {"this_property": ["HSE06 single point (15 atoms, 18 k-points): 16 s on 16 vCPUs (AMD EPYC).", "HSE06 DFPT permittivity and Born charges with their ground state (15 atoms, 18 k-points): 6.5 min on 16 vCPUs (AMD EPYC).", "r²SCAN DFPT permittivity and Born charges with their ground state (15 atoms, 18 k-points): 48 s on 16 vCPUs (AMD EPYC).", "r²SCAN DFPT permittivity and Born charges with their ground state (15 atoms, 48 k-points, further k-points of its own for the field's response): 20 s on 16 vCPUs (AMD EPYC).", "Together these used 2.1 vCPU-hours."]}}